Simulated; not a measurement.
{"formula": "C19H9F6O3P", "space_group": "R-3c", "property": "relaxed structure and formation energy", "method": {"name": "r²SCAN+rVV10", "program": "dft", "known_error": "On molecular and organic crystals with hydrogen in our tests, none with a Hubbard U, it put 14 formation energies 0.1 eV per atom below their measured enthalpies, and made volumes 5% too small, on average. Its competing phases and elements may have used any of our builds. Put on one zero, their energies agreed within 0.13 meV per atom in nine of ten, but about one magnetic run in fifty ended in another state."}, "notes": ["The hull is built from a list of measured and predicted phases of these elements, in the same method. Most of those were relaxed by a learned potential and then loosely by DFT, which in a few left the potential's cell as it was.", "The formation energy leaves out zero-point energy, which matters with so much hydrogen.", "The cohesive energy is relative to free atoms, and not to free molecules.", "An organic compound can lie far above the hull and still keep, since its bonds change only over high barriers.", "The groups are judged by their atoms' distances, and leave out bonds to metals.", "A label such as C1 counts that element's sites, in the structure's order.", "The formation energy is relative to graphite, H₂ molecules, black P (measured enthalpies usually start from red P or else from white P, which lies higher), O₂ molecules and F₂ molecules.", "Our list of phases has no other structure of this formula, so none was compared.", "In a crystal of molecules, the gap in r²SCAN+rVV10 was typically 35 to 45% narrower than by G₀W₀ in our tests."], "structure": {"cell": {"a": 12.756, "c": 16.429}, "sites": [["C", "6a", 0, 0, 0.25], ["C", "18e", 0.1088, 0, 0.25], ["C", "18e", 0.3227, 0, 0.25], ["C", "36f", 0.0067, 0.4513, 0.9122], ["C", "36f", 0.1075, 0.2181, 0.7481], ["H", "18e", 0.4077, 0, 0.25], ["H", "36f", 0.0783, 0.5289, 0.5914], ["P", "6b", 0, 0, 0], ["O", "18e", 0.7828, 0, 0.25], ["F", "36f", 0.0511, 0.1192, 0.057]], "relaxed_in": "r²SCAN+rVV10", "before_relaxation": {"source": "a measured one from the Crystallography Open Database", "space_group": "R-3c", "cell": {"a": 12.946, "c": 16.806}, "sites": [["C", "6a", 0, 0, 0.25], ["C", "18e", 0.1077, 0, 0.25], ["C", "18e", 0.3184, 0, 0.25], ["C", "36f", 0.0107, 0.4536, 0.9128], ["C", "36f", 0.1067, 0.2155, 0.7484], ["H", "18e", 0.3903, 0, 0.25], ["H", "36f", 0.0616, 0.514, 0.5911], ["P", "6b", 0, 0, 0], ["O", "18e", 0.7847, 0, 0.25], ["F", "36f", 0.0499, 0.1167, 0.0552]]}}, "values": {"formation_energy_eV_per_atom": -0.635, "energy_above_hull_meV_per_atom": 194, "cohesive_energy_eV_per_atom": 5.5, "band_gap_eV": 2.0, "gap_is_direct": true, "least_direct_gap_eV": 2.0, "density_g_per_cm3": 1.85, "volume_Å3_per_atom": 10.15, "magnetic_order": "none", "covalent_groups_of_non_metals_per_formula_unit": {"C19H9O3": 1, "PF6": 1}, "dimensions_of_bonding": 0, "is_polar": false, "nearest_neighbours_Å": {"C–H": 1.08, "C–O": 1.37, "C–C": 1.38, "P–F": 1.62}, "neighbours": {"C1 and C2": "3 C at 1.39 to 1.40 Å", "C3 and C4": "1 H at 1.08 Å and 2 C at 1.38 to 1.40 Å (C–C–C 118 to 124°)", "C5": "1 O at 1.37 Å and 2 C at 1.38 and 1.40 Å", "H1 and H2": "1 C at 1.08 Å", "P": "6 F at 1.62 Å", "O": "2 C at 1.37 Å (121° apart)", "F": "1 P at 1.62 Å"}, "lowest_mixture_of_other_formulas": [{"formula": "C", "share_of_atoms": 0.487}, {"formula": "(H3O)PF6", "space_group": "P-1", "share_of_atoms": 0.229, "formation_energy_eV_per_atom": -2.203, "structure_is_by_analogy": true}, {"formula": "(H3O)F", "space_group": "Pnma", "share_of_atoms": 0.166, "formation_energy_eV_per_atom": -1.363, "structure_is_from": "the Materials Project"}, {"formula": "CH4", "space_group": "I-43m", "share_of_atoms": 0.066, "formation_energy_eV_per_atom": -0.258, "structure_is_from": "the Materials Project"}, {"formula": "(H3PO4)2·H2O", "space_group": "P2_1/c", "share_of_atoms": 0.053, "formation_energy_eV_per_atom": -1.559, "structure_is_from": "the Materials Project"}], "energy_above_that_mixture_meV_per_atom": 194}, "measured": ["Measured at 120 K: a = 12.946 Å and c = 16.806 Å (Krebs et al., Acta Crystallographica, Section B: Structural Science, 1999; COD 2003081). The relaxed volume is 5.1% smaller. In the measured cell, the relaxed fractional coordinates put every atom but H within 0.06 Å of its measured place, and every H within 0.23 Å. A measured place of H is often rough, above all where it was found with X-rays, which hardly see H and put it too near the atom that it is bonded to."], "notes_on_the_results": {"notes": ["DFT reaches this structure both by itself and after a learned potential has taken the relaxation's first steps. No distortion of lower symmetry was looked for, except any that an order of spins or orbitals brings, so the crystal may be unstable against one.", "Its volume ends 5% smaller than in the measured structure from which it began. The calculation leaves out thermal and zero-point expansion.", "The strongest bonds, judged by their lengths, form separate C₁₉H₉O₃ and PF₆ groups, and the shortest contact between those is H–F at 2.42 Å. Between atoms other than H it is C–O at 3.15 Å.", "No moments survive from a start with parallel spins.", "The band gap is direct, at Γ."]}, "run_times": {"relaxation_and_ground_state": ["The learned potential PET-MAD, first guess at the structure, which DFT may not use (76 atoms): 31 s on 4 vCPUs (AMD EPYC).", "r²SCAN+rVV10 single point, 2 runs (76 atoms, 3×3×3 k-mesh, spin-polarised): 16 to 28 s each on 16 vCPUs (Intel Xeon).", "r²SCAN+rVV10 relaxation, 4 runs (76 atoms): from 14 s (3×3×3 k-mesh, 2 steps) to 38 s (54 k-points, 2 steps) on 16 vCPUs (Intel Xeon), summing to 1.8 min.", "r²SCAN+rVV10 single point with band energies, 2 runs (76 atoms, 3×3×3 k-mesh): 11 s (bands at 3 k-points) and 23 s (bands at 24 k-points) on 16 vCPUs (Intel Xeon).", "Together these used 51 vCPU-minutes."]}}